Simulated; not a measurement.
{"formula": "Li2HfSe2S", "space_group": "Immm", "property": "electric field gradients and quadrupole couplings", "method": {"name": "r²SCAN", "program": "dft", "known_error": "In our tests on 74 crystals, 83 quadrupole couplings of various elements lay typically 10% from the measured ones, and within 25% four times in five, though small ones can be far off."}, "notes": ["The gradients are for atoms at rest. Vzz is the tensor's principal value of largest size. A coupling is the size of eQVzz/h, for the isotope's tabulated quadrupole moment Q (Stone, IAEA, INDC(NDS)-0833, 2021).", "Spin–orbit coupling is left out, which can move the gradients at and beside Hf. In our tests it moved some heavy elements' by next to nothing, and Bi's in Bi₂Se₃ by over half.", "The remaining notes are on the crystal's structure and ground state.", "The gap in r²SCAN is typically 20 to 30% too narrow, by our tests.", "With spin–orbit coupling a gap in r²SCAN is usually too narrow, so it needn't be nearer the real one than the gap without."], "values": {"sites": {"Li": {"Vzz_1e21_V_per_m2": -0.068, "asymmetry": 0.34, "Vzz_axis": "along b (towards a neighbouring Se)", "isotope": "7Li", "quadrupole_coupling_size_MHz": 0.066, "highest_NQR_line_MHz": 0.033}, "Hf": {"Vzz_1e21_V_per_m2": 8.79, "asymmetry": 0.47, "isotope": "177Hf", "quadrupole_coupling_size_MHz": 716, "highest_NQR_line_MHz": 150}, "Se": {"Vzz_1e21_V_per_m2": -5.1, "asymmetry": 0.27}, "S": {"Vzz_1e21_V_per_m2": 3.98, "asymmetry": 0.01, "isotope": "33S", "quadrupole_coupling_size_MHz": 6.68, "highest_NQR_line_MHz": 3.34}}}, "structure": {"cell": {"a": 3.795, "b": 5.167, "c": 11.915}, "sites": [["Li", "4i", 0, 0, 0.3557], ["Hf", "2a", 0, 0, 0], ["Se", "4j", 0.5, 0, 0.1573], ["S", "2d", 0.5, 0, 0.5]], "relaxed_in": "r²SCAN", "starting_structure": "a calculated one, made by putting other elements into a structure from the Materials Project or the Crystallography Open Database and relaxing it with the learned potential PET-OMat"}, "ground_state": {"method": "r²SCAN", "program": "dft", "energy_above_hull_meV_per_atom": 32, "magnetic_order": "none"}, "notes_on_the_results": {"notes": ["The remaining notes are on the crystal's structure and ground state.", "The crystal's relaxation began in space group C2/m with 6 atoms in the primitive cell, and ended within 0.03 Å of the higher symmetry of space group Immm."]}, "run_times": {"this_property": ["r²SCAN single point with electric field gradients (6 atoms, 320 k-points): 9 s on 4 vCPUs (Intel Xeon)."]}}